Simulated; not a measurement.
{"formula": "TbS", "space_group": "Fm-3m", "property": "orbital make-up of the electronic states", "method": {"name": "r²SCAN, with Löwdin's projections of the states", "program": "our DFT code", "known_error": "In our tests on 61 crystals, our DFT code and VASP agreed within 0.05 eV on a centre and 1 point on a share nine times in ten, but another choice of orbitals often changes a share by 10 to 60% of itself, and typically moves a centre by 0.1 eV, or by 0.3 for an early metal's d and 0.7 for a metal's p."}, "notes": ["Our DFT code projects the states on free atoms' orbitals, made orthogonal by Löwdin's method, and our own script averages over energy, so counts and shares are approximate.", "A shell's centre is the mean energy of the middle 80% of its filled states, over all its element's atoms, and its marks are the means around their 10% and 90% points. Its count includes its share of the bonds, so a formally empty shell has one too.", "Energies are from the Fermi level, and states are counted down to −17 eV. A shell may have gaps between its marks, so its centre is a mean and needn't be a level. Weight in a distant band can pull a mark far out, and the centre too.", "Densities of states are of both spins, and are converged to about 5%, except beside narrow peaks and in dips. Those at the Fermi level are averaged over about 0.1 eV, so beside a steep edge they take in its tail.", "The rest of the states lies in shells that aren't named, such as most elements' outer s, or in no orbital, as between the atoms. Most metals' empty p shells aren't projected on, so their neighbours' counts and shares take in part of that weight.", "The d shell of Tb is wide enough to take in part of the neighbours' states, so its weight in the filled states and at the Fermi level can be too high.", "The remaining notes are on the crystal's structure and ground state.", "Tb is calculated as trivalent, with its 4f electrons held in the core, so their moment and levels are left out. Its PAW file is pslibrary's, regenerated with an added f projector that was set by agreement with VASP."], "values": {"filled_shells": {"Tb 5d": {"electrons_per_atom": 2.3, "centre_eV": null, "lower_mark_eV": null, "upper_mark_eV": -0.3}, "S 3p": {"electrons_per_atom": 4.6, "centre_eV": -5.54, "lower_mark_eV": -6.7, "upper_mark_eV": -4.6}}, "states_at_the_fermi_level_per_eV_per_atom": 0.42, "mean_states_per_eV_per_atom_in_ranges_from_the_fermi_level": {"−1.5 to 0 eV": 0.28, "−0.3 to 0 eV": 0.41, "0 to 0.3 eV": 0.44, "0 to 1.5 eV": 0.53}, "shares_at_the_fermi_level_percent": {"Tb 5d": 82, "S 3p": 9, "the rest": 9}, "states_at_the_fermi_level_per_eV_per_atom_of_its_element": {"Tb 5d": 0.7, "S 3p": 0.078}}, "structure": {"cell": {"a": 5.538}, "sites": [["Tb", "4a", 0, 0, 0], ["S", "4b", 0.5, 0.5, 0.5]], "relaxed_in": "r²SCAN", "starting_structure": "a measured one from the Crystallography Open Database"}, "ground_state": {"method": "r²SCAN", "program": "our DFT code", "energy_above_hull_meV_per_atom": 0, "magnetic_order_without_4f_moments": "none"}, "notes_on_the_results": {"notes": ["Part of Tb 5d lies far down, among the s bands, which pull its lower mark down to −11.7 eV, and can pull its centre too, which comes out at −4.25 eV, so neither is given as a value.", "Within 1.5 eV of the Fermi level the density of states, per eV and atom and averaged over about 0.1 eV, is highest (0.70) at the upper end of that range. Within 1.5 eV of the Fermi level it is lowest (0.15) at the lower end of that range."]}, "run_times": {"this_property": ["Our DFT code, r²SCAN single point with density of states (2 atoms, 11×11×11 k-mesh, 21×21×21 k-mesh for the density of states): 3 s on 4 vCPUs (AMD EPYC)."]}}